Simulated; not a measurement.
{"formula": "Mn4CuZnC2", "space_group": "P-6m2", "property": "magnetic ground state among collinear orders", "method": {"name": "r²SCAN", "program": "dft", "known_error": "On metals of V to Ni other than oxides and halides in our tests, it told rightly whether a magnet has a net moment or is an antiferromagnet in 82 of 96, made strong magnets' net moments 14% too large on average, and gave moments to 13 of 22 that have no magnetic order. Its competing phases and elements may have used any of our builds. Put on one zero, their energies agreed within 0.13 meV per atom in nine of ten, but about one magnetic run in fifty ended in another state."}, "notes": ["The moments are spins alone, and a site's is that within a sphere whose radius is about 0.4 of its atom's shortest bond.", "A label such as Mn1 counts that element's sites, in the structure's order.", "Moments that are too large can reverse the polarisation's sign, as they do in iron.", "In our tests r²SCAN made most magnetic metals' net moments too large, a few by over half. A weak moment can be several times too large, and even a large one may not be real."], "caution": "Some of these results are doubtful; see the notes after them.", "structure": {"cell": {"a": 2.846, "c": 12.687}, "sites": [["Mn", "2g", 0, 0, 0.3333], ["Mn", "2h", "1/3", "2/3", 0.161], ["Cu", "1a", 0, 0, 0], ["Zn", "1d", "1/3", "2/3", 0.5], ["C", "2i", "2/3", "1/3", 0.2487]], "relaxed_in": "r²SCAN", "starting_structure": "a calculated one from the Open Quantum Materials Database"}, "values": {"magnetic_order": "ferromagnetic", "kind_of_order_is_decided_in_this_method": false, "net_moment_μB_per_formula_unit": 10.34, "magnetisation_T": 1.35, "site_moments_μB": {"Mn1": 2.39, "Mn2": 2.62, "Cu": 0.12, "Zn": -0.1, "C": -0.28}, "spin_polarisation_at_fermi_level_percent": -43, "list_of_orders": [{"order": "parallel spins", "energy_meV_per_magnetic_atom": 0}, {"order": "spins opposed in none of the Mn1–Mn2 pairs at 2.73 Å, none of the Mn2–Mn2 pairs at 4.08 Å and all of the Mn1–Mn1 pairs at 4.23 Å", "energy_meV_per_magnetic_atom": 0.6}, {"order": "spins opposed in none of the Mn1–Mn2 pairs at 2.73 Å, all of the Mn2–Mn2 pairs at 4.08 Å and none of the Mn1–Mn1 pairs at 4.23 Å", "energy_meV_per_magnetic_atom": 9.9}, {"order": "spins opposed in all of the Mn1–Mn2 pairs at 2.73 Å, none of the Mn2–Mn2 pairs at 4.08 Å and none of the Mn1–Mn1 pairs at 4.23 Å", "energy_meV_per_magnetic_atom": 138}]}, "ground_state": {"method": "r²SCAN", "program": "dft", "energy_above_hull_meV_per_atom": 75}, "notes_on_the_results": {"notes": ["By their coarse meshes of k-points, the list's energies can be several meV off.", "The polarisation is averaged over about 0.1 eV, and is negative since it favours the minority spin.", "The magnetic order is undecided, since the lowest states are too close to rank with confidence. One of them has opposed spins and no net moment, and the values are for another.", "No state is clearly lower than this one, of those found from 25 collinear starts. The list's distances and energies, per Mn, are from rougher runs with fewer k-points, on the structure relaxed from parallel spins. With the two compared states relaxed and with the full k-points, the best other state lies 0.2 meV per Mn lower. That is so slight that parallel spins are shown by convention. The list leaves out further states, from +15.1 up."]}}